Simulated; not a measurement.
{"formula": "BaSrAuSi3", "space_group": "Fmmm", "property": "optical response and colour of a metal", "method": {"name": "r²SCAN", "program": "dft", "known_error": "In our tests on 21 metals, its reflectance near 633 nm missed the measured one by 4 percentage points in the median, but by 19 to 28 in copper, TiN and AuAl₂, and in an earlier test by 38 in VN."}, "notes": ["The spectrum is that of independent particles, without local fields or spin–orbit coupling. The free electrons' damping isn't calculated, but taken as 0.1 eV. The transitions between bands are smeared by 0.1 eV, and their lifetimes, which would smooth peaks and dips, are left out.", "A reflectance is a flat surface's at normal incidence, and the colour is that of its mirror reflection in daylight. They and ε are means over polarisations. The film is free-standing and has that mean ε, and the sunlight is AM1.5G. The sphere is far smaller than the wavelength, and a value for a range is a mean over photon energy.", "The lowest plasmon is taken as the first energy at which ε₁ rises through zero with an ε₂ under 2, or under 5 if that zero is sharp. The strongest peak of energy loss can lie far higher. Over 8 eV ε₁ often grazes zero, so the plasmon can be many eV wide, and another zero could have counted. Its energy hasn't been tested against measurement."], "structure": {"cell": {"a": 8.45, "b": 9.748, "c": 14.563}, "sites": [["Ba", "8h", 0, 0.2478, 0], ["Sr", "8f", 0.25, 0.25, 0.25], ["Au", "8i", 0, 0, 0.3314], ["Si", "8i", 0, 0, 0.1636], ["Si", "16n", 0.2457, 0, 0.0827]], "relaxed_in": "r²SCAN", "starting_structure": "a calculated one from the Open Quantum Materials Database"}, "values": {"unscreened_plasma_energy_of_free_electrons_eV": 1.62, "least_unscreened_plasma_energy_over_polarisations_eV": 1.25, "polarisation_of_plasmon_and_onset": "along a", "lowest_plasmon_eV": 11.92, "interband_onset_eV": null, "reflectance_percent": {"450 nm": 41, "550 nm": 42, "633 nm": 39, "650 nm": 39}, "permittivity_at_633_nm": {"ε1": 10, "ε2": 14}, "interband_ε2": {"0.5 eV": 16, "0.75 eV": 23, "1 eV": 11, "1.25 eV": 8.6, "1.5 eV": 12, "2 eV": 14, "3 eV": 12, "5 eV": 7.0}, "colour_CIELAB": {"L*": 71, "a*": -3, "b*": 0, "C*": 3}, "sunlight_absorbed_by_an_opaque_piece_percent": 59, "daylight_through_a_10_nm_film_percent": 29, "width_of_hyperbolic_range_eV": 0.0, "absorption_of_a_small_sphere_in_water_um2_per_um3": {"400 to 700 nm": 11, "700 to 1350 nm": 5.6}, "mean_interband_ε2_from_800_to_2500_nm": 14}, "ground_state": {"method": "r²SCAN", "program": "dft", "energy_above_hull_meV_per_atom": 6, "magnetic_order": "none"}, "notes_on_the_results": {"notes": ["The free electrons' plasma energy is 1.62 eV (1.8 along a, 1.3 along b and 1.8 along c). The plasmon is given for light polarised along a, where the crystal conducts best. That polarisation's ε₁ first rises through zero at 0.33 eV, but with an ε₂ of 18 that is too damped to count as a plasmon. The lowest zero that is sharp, or has little loss, is the plasmon at 11.92 eV.", "Up to 8 eV, the mean ε₂ of the transitions between bands has local peaks of 24 at 0.7 eV, 15 at 2.3 eV and 14 at 3.4 eV. For light polarised along a, the ε₂ of the transitions between bands is already over 1 at 0.3 eV, the lowest energy that is looked at, so no onset is given. A clear window, in which it stays under 1 just above the plasmon, is looked for only where the plasmon lies under 5 eV.", "At 633 nm, by axis, ε is 13 + 19i along a, 6.2 + 3.3i along b and 11 + 20i along c. Depending on the polarisation, it reflects 48% along a, 22% along b and 49% along c, a contrast of 27 points.", "Between 0.5 and 5 eV, a small sphere of it in water absorbs with its most prominent peak at 1.04 eV, where its cross-section for each volume is 6.6 μm² per μm³ and ε is 0.90 + 7.9i for the polarisation that absorbs most. By 5 eV that cross-section has risen further, to 73. The sphere's plasmon needs ε₁ near −3.5 and a small ε₂.", "From 3.44 eV to 5.98 eV, ε₁ is negative for one polarisation and positive for another, and that is the widest of several such stretches. But to count as hyperbolic it has to be larger in size than ε₂ in both, and no such range is 0.05 eV wide. Within that stretch it comes nearest at 4.60 eV, where ε is −4.5 + 6.9i along a, 5.2 + 7.0i along b and −3.8 + 7.0i along c."]}, "run_times": {"this_property": ["r²SCAN single point with independent-particle optics (12 atoms, 180 k-points, 103 empty bands, k·p interpolation between the k-points): 29 min on 4 vCPUs (AMD EPYC)."]}}